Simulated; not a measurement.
{"formula": "Sr3Ga3SbSi2O14", "space_group": "P321", "property": "point defect", "of": {"defect": "Ga vacancy"}, "method": {"name": "r²SCAN supercell at one k-point, searched from several starting structures in PBEsol, corrected for its size, and set against HSE06's band edges", "program": "VASP 6.6.1, with our DFT code for the band edges and the permittivity, and pydefect 0.10.1 for the correction", "known_error": "This sort of defect wasn't checked systematically, but donors' levels deeper than 0.1 eV were 0.4 eV from measured ones on average, and anion vacancies' 0.6 eV, and localised holes were up to 0.8 eV too deep; formation energies were 0.5 eV off for Schottky and Frenkel pairs, nearly all in halides, and a like calculation of neutral oxygen vacancies was 0.8 eV off."}, "notes": ["Charges from +3 to −3 were calculated, in a supercell of 69 atoms whose images lie 9.7 Å apart. There, at one mean-value k-point, away from Γ, VASP relaxed 57 defect structures with PBEsol, and then, with r²SCAN, the best at each charge that the defect held. A relaxation stops, often at its first step in the second functional, once it is predicted to gain under 4 meV more in the first or 8 meV in the second, and that gain is counted. One that runs out of steps may have up to 50 meV left. The size correction (after Kumagai and Oba) uses a static permittivity of 10.7 to 16.2 by axis.", "At a charge of −1 or above, the vacancy's holes can bond the anions around it in many ways. So further starting structures brought those anions together, or moved one towards the empty site. The most promising new structures, if any, were also relaxed in r²SCAN, and count where it finds them clearly lower. A still lower one isn't ruled out.", "The remaining notes are on the crystal's structure and ground state.", "The gap in r²SCAN is typically 20 to 30% too narrow, by our tests."], "caution": "Some of these results are doubtful; see the notes after them.", "values": {"host_band_gap_eV": 5.51, "stable_charges": [3, 2, 1, -2, -3], "transition_levels": [{"charges": "+3/+2", "above_valence_band_eV": 0.81, "below_conduction_band_eV": 4.7}, {"charges": "+2/+1", "above_valence_band_eV": 1.49, "below_conduction_band_eV": 4.02}, {"charges": "+1/-2", "above_valence_band_eV": null, "below_conduction_band_eV": null}, {"charges": "-2/-3", "above_valence_band_eV": 2.95, "below_conduction_band_eV": 2.56, "kind": "hole localised at the defect"}], "formation_energy_with_fermi_level_at_valence_band_top_eV": {"+3": 1.55, "+2": 2.36, "+1": 3.85, "0": 6.46, "-1": 8.56, "-2": 10.36, "-3": 13.31}, "formation_energy_with_fermi_level_in_mid_gap_eV": 4.84, "growth_for_these_energies": {"favours_the_defect": "most", "chemical_potentials_from_elements_at_0_K_eV": {"Ga": -3.93}, "in_equilibrium_with": ["O₂ gas at 1000 K and 1 bar", "solid Sr₂Sb₂O₇ from the Materials Project", "solid SrSiO₃ from the Materials Project"]}, "opposite_growth": {"chemical_potentials_from_elements_at_0_K_eV": {"Ga": -1.17}, "in_equilibrium_with": ["elemental Sb", "solid Sr₂Ga₂SiO₇ (structure by analogy)", "solid SrGa₂Si₂O₈ from the Materials Project", "solid Ga₂O₃ from the Materials Project"], "adds_to_formation_energy_eV": 2.75}, "unpaired_electrons": {"+3": 0, "+2": 1, "+1": 2, "-2": 1, "-3": 0}, "capture_of_a_carrier": {"charge_before": 1, "captures": "electron", "zero_phonon_line_eV": 2.9, "relaxation_energy_eV": 1.21, "mean_phonon_energy_meV": 67, "huang_rhys_factor": null, "classical_barrier_to_nonradiative_capture_eV": 0.59, "emission_peak_if_radiative_eV": 1.69, "emission_width_at_300_K_eV": 0.72}}, "structure": {"cell": {"a": 8.286, "c": 5.091}, "sites": [["Sr", "3e", 0.4324, 0, 0], ["Ga", "3f", 0.7493, 0, 0.5], ["Sb", "1a", 0, 0, 0], ["Si", "2d", "1/3", "2/3", 0.4674], ["O", "2d", "1/3", "2/3", 0.7812], ["O", "6g", 0.094, 0.2223, 0.7711], ["O", "6g", 0.1681, 0.6952, 0.3348]], "relaxed_in": "r²SCAN", "starting_structure": "a calculated one from the Materials Cloud three-dimensional crystals database, as copied in the data set Massive Atomic Diversity"}, "ground_state": {"method": "r²SCAN", "program": "our DFT code", "energy_above_hull_meV_per_atom": 0, "magnetic_order": "none"}, "notes_on_the_results": {"notes": ["Aligned by the mean electrostatic potential, HSE06's valence-band top lies 0.83 eV below r²SCAN's, and its conduction-band bottom 0.33 eV above r²SCAN's, whose gap is 4.35 eV with the supercell's settings. These values leave out spin–orbit coupling, which hardly changes the ground state's gap. Unless it is said below, a deep level stays put while those edges move, so its depth changes by that edge's shift.", "The level (+1/−2) isn't settled, since if the localised hole comes out too deep, it comes out too near the valence band. The crossing (+1/−3) doesn't depend on that, and lies 2.36 eV above the valence-band top. At the level (−2/−3) the hole is localised on a single O (one with 1 Si and 2 Sr neighbours). Its energy is taken from the orbital that it empties, in the distorted cell with that orbital filled, since r²SCAN would spread it out, and moves with the valence-band top from r²SCAN to HSE06.", "At a charge of −3, its 4 nearest O (at first 1.83 to 1.86 Å away) move about 0.2 Å outwards. At a charge of +1, with two unpaired electrons and 53% of the atoms' spin on one O, one O atom nearby moves 2.1 Å, into the empty site, and then has 1 O at 1.32 Å. At a charge of +2, with one unpaired electron and 72% of the atoms' spin on two O, one O atom nearby moves 2.2 Å, into the empty site, and then has 2 O at 1.35 to 1.52 Å. At a charge of +3, one O atom nearby moves 1.7 Å, into the empty site, and then has 2 O at 1.30 to 1.51 Å, while one other O atom moves 1.5 Å towards the site, and 4 atoms have between them formed 3 O–O bonds of 1.30 to 1.52 Å. At a charge of −2 the defect has the localised hole. 82% of its orbital is on one O. The O's bond to Si, of 1.59 Å, lengthens by 0.09 Å, and its 2 bonds to Sr, of 2.38 to 2.60 Å, lengthen by between 0.15 and 0.27 Å.", "At a charge of +1 the defect can capture an electron from the conduction-band bottom, which frees 2.90 eV. The atoms then move, by 9.0 amu^½ Å in mass-weighted distance, and give 1.21 eV to phonons, so the emission peaks at 1.69 eV. Of that relaxation, 0.47 eV is the correction for the cell's size, mostly for the ions' polarisation beyond it. The motion and its forces are only those within the cell. By the forces that set off that motion, the phonons' mean energy is 67 meV, and so the Huang–Rhys factor is 18. That makes the band 0.67 eV wide at half its height in the cold, and 0.72 eV at 300 K. The two states' parabolas cross 0.59 eV up, which is the classical barrier to capture without light. Any error in HSE06's gap passes into these energies. This capture is at the level (+1/0), 2.61 eV above the valence-band top and 2.90 eV below the conduction-band bottom. That isn't among the levels above, since the state at a charge of 0 misses being stable by 0.44 eV where it comes nearest. In that state, with one unpaired electron and 82% of the atoms' spin on two O, one O atom nearby moves 1.2 Å, and then has 1 O at 1.34 Å, while one other O atom moves 1.0 Å. Stiff modes rule the phonons' mean energy, and far softer ones the atoms' motion, so that Huang–Rhys factor can't be trusted. The electron is taken from its band's edge, though by this method it first traps itself in this crystal, by 0.32 eV, which would lower the zero-phonon line by as much. In our tests in GaN, this method's emission peaks were 0.15 to 0.9 eV too low.", "By this method a hole also traps itself in the perfect crystal, by 1.07 eV, so no more than the rest of its depth binds it to the defect.", "These numbers aren't settled, and are only for information. Counted from the valence-band top, the runs put the level (+1/−2) at 2.17 eV.", "O₂ is taken as no richer than at 1000 K and 1 bar, and all else is at 0 K. With the Fermi level less than 1.08 eV below the conduction-band bottom its energy is below zero, so it would form until it had pushed the Fermi level back.", "The size correction reaches 2.1 eV, so the energy at a charge of −3 is less sure. The level (+3/+2) lies inside r²SCAN's own valence band, and would leave the gap if it moved with that edge to HSE06's. By this method, the last hole at a charge of +3 is bound hardly more deeply, if at all, than one that traps itself in the perfect crystal, which gains 1.07 eV with its self-interaction avoided. So it may belong or pass to the host, and that charge may not be stable. Each charge's spin was chosen at a k-point that splits degenerate levels, and in PBEsol unless another came close there, so a higher one may be the true one. Only the nearest neighbours are listed, so longer bonds may be left out. HSE06 often makes so wide a gap too narrow, by a few tenths of an eV or, in the widest, by over 2 eV, so levels may lie further from one edge or both than is given, and one just inside the true gap may be missed. The edges' error also passes into the formation energies of charged states, and of those with a shallow or localised carrier."]}, "run_times": {"this_property": ["Our DFT code, r²SCAN single point (23 atoms, 36 k-points): 17 s on 4 vCPUs (AMD EPYC).", "Our DFT code, HSE06 single point with band energies (23 atoms, 36 k-points, bands at 2 k-points): 90 s on 16 vCPUs (AMD EPYC).", "Our DFT code, r²SCAN single point with band energies (23 atoms, 72 k-points, bands at 4 k-points): 17 s on 4 vCPUs (AMD EPYC).", "Our DFT code, r²SCAN DFPT Γ-point phonons, permittivity and Born charges with their ground state (23 atoms, 36 k-points, further k-points of its own for the field's response): 61 s on 16 vCPUs (AMD EPYC).", "pydefect, finite-size charge corrections, 71 runs: 2 to 5 s each on 4 vCPUs, summing to 2.9 min.", "Its runs, timed or not, include those on the perfect crystal, and any on an element, but not those behind its hull of competing phases."]}}